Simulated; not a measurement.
{"formula": "RbMnF4", "space_group": "P2_1/c", "property": "magnetic ordering temperature, exchange couplings and magnons", "method": {"name": "r²SCAN+U (U = 1.7 eV on Mn) fit to collinear orders' energies, with a classical Monte Carlo", "program": "The DFT code and UppASD 6.0.2", "known_error": "On oxides and fluorides with a U it was mostly too low, and came within a quarter of the measured ordering temperature for 7 of 9 in our first test but only 1 of 11 in a second, where it gave 0.1 to 2 times the measured one, and it was far too high for a ferromagnetic iodide."}, "notes": ["These values belong to the calculated collinear order, which may well not be the real one, and another order would have others.", "The couplings are from the energies of collinear orders, with the relaxed crystal held. 12 runs were made, in cells of up to 48 atoms. The k-meshes have 18 to 24 points.", "The Curie–Weiss temperature is much rougher than an ordering temperature, and can have the wrong sign where couplings compete.", "A coupling's neighbours are the number of such pairs that an atom of its first site has, on average.", "With the same couplings, quantum spins S would have mean-field and Curie–Weiss temperatures (S + 1)/S times as large as these classical ones.", "With a U the couplings and magnons may still be too strong. Classical spins order too low, which can hide that in the temperature.", "An element's sites are numbered as they come in the structure.", "The remaining notes are on the crystal's structure and ground state.", "In our tests on five chlorides and bromides, the gap in r²SCAN with a U was up to 1.5 eV too narrow. We have tested no fluoride, whose gap may be several eV too narrow.", "r²SCAN+U can choose the wrong magnetic order, or give one to a crystal that really has none."], "caution": "Some of these results are doubtful; see the notes after them.", "structure": {"cell": {"a": 6.018, "b": 7.799, "c": 7.845, "beta": 90.85}, "sites": [["Rb", "4e", 0.4819, 0.2051, 0.247], ["Mn", "2a", 0, 0, 0], ["Mn", "2c", 0, 0, 0.5], ["F", "4e", 0.08, 0.515, 0.2329], ["F", "4e", 0.0997, 0.2305, 0.0014], ["F", "4e", 0.2857, 0.5533, 0.9473], ["F", "4e", 0.2848, 0.5668, 0.5461]], "relaxed_in": "r²SCAN+U (U = 1.7 eV on Mn)", "starting_structure": "a measured one from the Crystallography Open Database"}, "values": {"curie_temperature_K": 38, "mean_field_temperature_K": 89, "curie_weiss_temperature_K": 89, "model_keeps_the_order": true, "magnon_bandwidth_meV": 22, "mean_spins_with_what_they_induce_μB": {"Mn1": 4.0, "Mn2": 4.0}, "chief_couplings": [{"pair": "Mn1–Mn2", "distance_Å": 3.9, "neighbours": 2, "J_meV": 4.4}, {"pair": "Mn1–Mn2", "distance_Å": 3.92, "neighbours": 2, "J_meV": 6.54}, {"pair": "Mn1–Mn1", "distance_Å": 5.53, "neighbours": 4, "J_meV": 0.26}, {"pair": "Mn2–Mn2", "distance_Å": 5.53, "neighbours": 4, "J_meV": 0.27}]}, "measured": ["The measured magnetic order is antiferromagnetic, down to 1.5 K, by neutron diffraction, on a powder (quoted by Moron et al., Physical Review B, 1995).", "The measured Néel temperature is 3.7 K (quoted by Moron et al., Physical Review B, 1995).", "A real order can be non-collinear, or repeat over a longer distance than any of the few arrangements that are calculated.", "Measured: Curie-Weiss temperature -7 K (powder, magnetic susceptibility).", "Measured: Curie-Weiss temperature -14 K (powder, magnetic susceptibility)."], "ground_state": {"method": "r²SCAN+U", "program": "dft", "energy_above_hull_meV_per_atom": 0, "magnetic_order": "ferromagnetic", "kind_of_order_is_decided_in_this_method": false}, "notes_on_the_results": {"notes": ["They are fitted to E = −Σ J e·e over pairs of unit vectors, so a positive J favours parallel spins. There are 7 couplings, out to 7.1 Å, which take in those of longer bonds. Of the couplings, 3 are too small to tell from none, and taken as none. The fit misses the energies by 0.05 meV per spin, where those energies span 22 meV per spin.", "All of one atom's couplings add up to: Mn1 +22.9, Mn2 +23.0 meV.", "In the model this order is stable against every small turn, so no spiral, canting or other order lies lower.", "In one direction its order has next to no stiffness, since its layers or chains are hardly coupled or since couplings cancel, and a lone layer or chain of such spins never quite orders. So the Monte Carlo's figure is only an estimate: the temperature at which the order spreads across the finite sample that was simulated, or across one of its layers. Whether and where the real crystal orders would depend on its anisotropy and on quantum fluctuations, which are left out.", "The magnons are from linear spin-wave theory without anisotropy, and some spins twist almost freely, at least in one direction, so no stiffness is given for the long waves.", "The remaining notes are on the crystal's structure and ground state.", "The magnetic order is undecided, since the lowest states are too close to rank with confidence."]}, "run_times": {"this_property": ["r²SCAN+U single point, 10 runs (spin-polarised): from 11 s (24 atoms, 24 k-points) to 49 s (48 atoms, 18 k-points) on 16 vCPUs (AMD EPYC), summing to 3.8 min.", "r²SCAN+U single point, 2 runs (24 atoms, 24 k-points, spin-polarised): 28 s each on 4 vCPUs (AMD EPYC).", "UppASD, classical Heisenberg Monte Carlo temperature scan with the model's ground state and spin waves (4 spins and 16 couplings per cell, supercells of some thousands of spins): 55 s on 16 vCPUs (AMD EPYC).", "Together these used 80 vCPU-minutes."]}}